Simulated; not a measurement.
{"formula": "InAs", "crystal": "InAs", "space_group": "F-43m", "property": "how much a point defect lowers the lattice thermal conductivity", "of": {"defect": "Zn between the atoms", "charge": 2, "unpaired_electrons": 0, "masses_amu": {"Zn": 65.4}, "1e20_per_cm3_as_percent_of_the_atoms": 0.29}, "series": ["Defects between the atoms in InAs, at a charge of +2, as scatterers of heat", "Zn between the atoms in InAs, at each charge, as a scatterer of heat", "Zn between the atoms in different crystals, at a charge of +2, as a scatterer of heat"], "method": {"programs": "VASP 6.6.1 for the forces, phono3py 4.13 for three-phonon scattering and the Boltzmann equation, FourPhonon 1.3 for four-phonon scattering, and our own scripts for the sum over the three lowest branches, isotope scattering (by Tamura's formula), relaxations, force constants and T-matrix", "steps": ["The defect's spin and starting structure were taken from a separate search of ours in VASP, among several structures. By that search's energies in r²SCAN+rVV10, set against HSE06's band edges, this is its stable charge for Fermi levels from 0 to 0.41 eV above the valence-band top, in a gap of 0.43 eV.", "It was relaxed in r²SCAN in supercells of 64 and 216 sites, and from r²SCAN's structure in HSE06 and in PBEsol in 64, each at that method's own lattice constants, in a uniform background charge. Since one k-point can distort a defect in the small supercell, r²SCAN relaxed it there with 4 symmetric ones, and the force that one alone then leaves was taken out of the other two methods' relaxations. Its distances and stretching constants are given for the large supercell in r²SCAN, and for the small one in the other two.", "In each of those, force constants were calculated for the guest and its first neighbours, and for any far-moved or spin-bearing atoms and their neighbours, by moves of ±0.02 Å, with symmetry used for equivalent atoms. HSE06 and PBEsol take the change from the small supercell to the large one from r²SCAN. Further out, to about 12 Å, the change in the force constants comes from the defect's strain and the pure crystal's third-order constants.", "Each phonon's rate of scattering is the T-matrix's, which holds to all orders for one defect in an endless crystal (after Mingo and others, 2010). It's averaged over the defect's orientations, multiplied by the concentration, and added to the phonon's other rates. A rate that is given for a frequency is a weighted mean over the phonons within about 12% of it, each scaled to it as the fourth power (or within about 20% and as the square, for the pure crystal's). So near a sharp resonance it can be far from the rate at that very frequency. Mass and bonds interfere, so their separate parts don't add up to the whole. A resonance here is a frequency at which one scattering channel's phase shift rises through an odd multiple of π/2, where that channel scatters as strongly as it can. It may be sharp or very broad, and is counted only if the shift goes on by at least 0.1π before it falls back. The shifts are found with the crystal's spectrum smoothed over about 0.2% of its highest frequency, so a resonance that needs a sharper feature of that spectrum, such as a flat band's edge, isn't counted. In 200 tests on coarser grids of frequencies and wavevectors, 96% gave the same result within 3%. In the others the lowest resonance moved by up to 60%, or was found on only one grid.", "The pure crystal was relaxed in each method, at 0 K and with no thermal expansion. HSE06's was relaxed in r²SCAN with the hybrid's change in the forces and stress added, as found in a supercell of 64 atoms.", "Its harmonic force constants come from moving each atom by ±0.02 Å, in r²SCAN in a supercell of 216 atoms. HSE06's and PBEsol's are those, plus the method's own difference from r²SCAN in 64 atoms. Each supercell has one k-point, away from Γ, and a cutoff of 420 eV. The host's In has its d shell in the PAW core. The dipoles' long-range part has VASP's Born charges in PBEsol, and the electronic permittivity in HSE06 from our DFT code. It's multiplied by 1.01 in HSE06 and 0.86 in PBEsol, as fitted to their distant force constants.", "Its third- and fourth-order constants were fitted to the forces in small, randomly shaken supercells, in r²SCAN and in PBEsol. HSE06 has no fit of its own. It takes r²SCAN's, with the third order multiplied by 1.03, the ratio of the two methods' cubic forces in one shaken supercell.", "The conductivity is the lattice's alone, with three-phonon, four-phonon and natural isotope scattering, and is a mean over directions unless one is named. Relaxation times were summed over a mesh of 29,791 wavevectors, except in the three lowest branches, which our own script summed over 6,000 distinct ones that crowd towards Γ. There the three- and four-phonon rates are interpolated, with the three-phonon ones near Γ calculated on meshes two and four times as fine. For longer waves than were calculated, both are taken to fall as the square of the frequency. What the full solution of the Boltzmann equation adds to the relaxation times' result was taken from a mesh of 9,261 wavevectors, and the tunnelling between branches was added."], "known_error": "This method missed our pass mark against measurements at 300 K. For 11 impurities that give few free carriers, r²SCAN's added thermal resistivity is typically off by a factor of 1.6, either way, where the mark was 1.5. The worst three are off by 2.5 to 3, and the conductivity itself typically by 22%. Of 21 pairs of their samples that differ clearly, 15 are in the right order. A twelfth impurity gave no result. No interstitial is in that check. It's much worse for dopants that give free carriers. For five in Si, 3C-SiC and GaN, the measured added resistivity is typically four times r²SCAN's, and can be far more, probably because the carriers' own scattering is left out. So these values aren't those of a crystal with that many free carriers. The change in the force constants is cut off beyond the nearest atoms, in every method alike. Against r²SCAN's own forces for a frozen sound wave, on ten dopants, that put the bonds' part of the scattering off by about 10% in the middle of the acoustic band, and by a typical factor of 1.5 (2.7 at worst) at the lowest frequencies tested, either way. Against published calculations of 12 defects, r²SCAN's added resistivity is within 40% for nine. For three shallow dopants it's about two to four times smaller than theirs, which we haven't explained."}, "results": {"r²SCAN": {"mean_conductivity_at_300_K_without_free_carriers_W_per_m_K": {"pure": 25.3, "1e17 per cm³": 25.3, "1e18 per cm³": 25.0, "1e19 per cm³": 23.0, "1e20 per cm³": 15.9, "1e21 per cm³": 8.24}, "defects_per_cm3_that_lower_it_by": {"a tenth": 1.1e+19, "half": 2.4e+20}, "with_1e20_defects_per_cm3": {"fall_at_300_K_percent": 37, "added_thermal_resistivity_at_300_K_m_K_per_kW": 23, "conductivity_at_300_K_with_part_of_the_scattering_W_per_m_K": {"the change of the bonds alone, as if the guest had no mass": 17.2}, "other_conductivities_W_per_m_K": {"at 200 K": {"pure": 42.9, "with_defects": 22.9}, "at 400 K": {"pure": 17.5, "with_defects": 12.2}, "at 600 K": {"pure": 10.3, "with_defects": 8.12}, "with boundaries that limit free paths to 20 nm, at 300 K": {"pure": 3.37, "with_defects": 2.6}, "with boundaries that limit free paths to 100 nm, at 300 K": {"pure": 7.73, "with_defects": 5.03}, "with boundaries that limit free paths to 1000 nm, at 300 K": {"pure": 16.4, "with_defects": 9.55}}, "below_which_half_of_the_heat_is_carried_by_relaxation_times_at_300_K": {"frequency_THz": {"pure": 1.1}, "free_path_nm": {"pure": 420}}, "mean_scattering_rates_of_phonons_at_300_K_per_ns": {"0.5 THz": {"by_the_defects": 0.051, "by_their_bonds_alone": 0.022, "in_the_pure_crystal": 2.8}, "1 THz": {"by_the_defects": 4.5, "by_their_bonds_alone": 2.1, "in_the_pure_crystal": 5.0}, "1.5 THz": {"by_the_defects": 53, "by_their_bonds_alone": 48, "in_the_pure_crystal": 29}, "2 THz": {"by_the_defects": 36, "by_their_bonds_alone": 35, "in_the_pure_crystal": 100}}}, "lowest_resonance": {"frequency_THz": 2.4}, "the_guest's_neighbours": [{"to": "4 As", "distance_Å": 2.6, "stretching_constant_eV_per_Å2": 1.6}, {"to": "3 In", "distance_Å": 3.19, "stretching_constant_eV_per_Å2": 1.2}, {"to": "3 In", "distance_Å": 3.21, "stretching_constant_eV_per_Å2": 1.2}], "principal_stiffnesses_against_moving_that_atom_alone_eV_per_Å2": {"Zn": [3.1, 3.2, 3.2]}}, "HSE06": {"no_result": "By the symmetry of its structure in HSE06, some of the guest's principal stiffnesses should be equal, but they came out 16% apart. So the force constants that HSE06 takes from r²SCAN don't fit that structure, and no values are given."}, "PBEsol": {"no_result": "By the symmetry of its structure in PBEsol, some of the guest's principal stiffnesses should be equal, but they came out 17% apart. So the force constants that PBEsol takes from r²SCAN don't fit that structure, and no values are given."}}, "agreement": "Fewer than two methods gave a result, so there's nothing to compare.", "structure": {"host": {"cell_in_Å": {"r²SCAN": {"a": 6.131}, "HSE06": {"a": 6.109}, "PBEsol": {"a": 6.123}}, "sites_in_r²SCAN": [["In", "4a", 0.0, 0.0, 0.0], ["As", "4c", 0.25, 0.25, 0.25]], "starting_structure": "a measured one from the Crystallography Open Database"}, "the_guest's_place_in_r²SCAN_as_fractions_of_the_cell": [0.498, 0.998, 0.002], "nearby_atoms_in_r²SCAN_in_Å_from_the_guest_with_x_along_a_and_y_in_the_plane_of_a_and_b": [["Zn", 0.0, 0.0, 0.0], ["As", -1.49, 1.51, 1.49], ["As", 1.51, -1.49, 1.49], ["As", -1.49, -1.49, -1.51], ["As", 1.51, 1.51, -1.51], ["In", -3.19, 0.01, -0.01], ["In", 0.01, 0.01, 3.19], ["In", 0.01, -3.19, -0.01], ["In", 0.01, 3.21, -0.01], ["In", 3.21, 0.01, -0.01], ["In", 0.01, 0.01, -3.21]]}, "notes": {"on all the methods": ["These values are for this defect alone, spread at random, with no clusters or precipitates. The higher concentrations may be far more than the crystal can dissolve.", "A charged defect comes with free carriers or with other defects that balance its charge, and their own scattering is left out, as is any heat that carriers conduct. For a shallow dopant, the free carriers can scatter more than the dopant does.", "The charge's pull on the ions is included only within the supercell. In 16 tests in r²SCAN, carrying it on to 11 Å by Coulomb's law typically raised the added resistivity by about 10% (from −4 to +21%), so it's probably a little low here, unless other charges screen that pull. The rates at the lowest frequencies typically rose by half, and at most nearly threefold, while some others fell. In 56 more tests it moved the lowest resonance by over 10% in about a tenth, and at most by a factor of two.", "Spin–orbit coupling is left out.", "In r²SCAN, the added resistivity at 1e20 per cm³ changes by 1.8% without the finest mesh of wavevectors, by relaxation times.", "The pure crystal's band gap closes, or nearly so, at Γ in r²SCAN and PBEsol. The supercells' k-points avoid Γ, and have a gap.", "The pure crystal's own force constants and scattering rates were calculated once beforehand, in 125 core-hours, which the runs below leave out.", "VASP prints its BRMIX warning once in a charged cell's first, rough run, since that starts from neutral atoms' density. That one is harmless."], "on r²SCAN": ["Left free, it lost some of the symmetry of r²SCAN's structure in the small supercell, but gained under 1 meV by that. The single k-point lacks that symmetry too and is the likely cause, so it was relaxed again with the symmetry held, and that is the structure used."]}, "run_times": ["r²SCAN relaxation in VASP, 6 runs (65 to 217 atoms): 725 to 2,562 s each on 32 vCPUs (AMD EPYC, Intel Xeon).", "r²SCAN relaxation in VASP (65 atoms): 286 s on 16 vCPUs (AMD EPYC).", "r²SCAN force constants in VASP (65 atoms): 1,207 s on 16 vCPUs (AMD EPYC).", "the change in the force constants, and the supercell's stability, 4 runs: 1 to 2 s each on 4 vCPUs (AMD EPYC, Intel Xeon).", "r²SCAN force constants in VASP, 5 runs (217 atoms): 1,319 to 2,246 s each on 32 vCPUs (AMD EPYC, Intel Xeon).", "the T-matrix, and the Boltzmann equation in phono3py, 3 runs: 298 to 418 s each on 16 vCPUs (AMD EPYC, Intel Xeon).", "the scattering's phase shifts, for any resonances, 3 runs: 61 to 89 s each on 16 vCPUs (AMD EPYC, Intel Xeon).", "HSE06 relaxation in VASP (65 atoms): 672 s on 16 vCPUs (AMD EPYC).", "HSE06 force constants in VASP (65 atoms): 2,690 s on 16 vCPUs (AMD EPYC).", "PBEsol relaxation in VASP, 2 runs (65 atoms): 290 to 391 s each on 16 vCPUs (AMD EPYC).", "PBEsol force constants in VASP (65 atoms): 307 s on 16 vCPUs (AMD EPYC)."]}